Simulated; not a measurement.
{"formula": "Nb3S5", "space_group": "P1", "property": "band gap", "method": {"name": "HSE06, without phonons or spin–orbit coupling", "program": "dft", "known_error": "In our tests HSE06 closed several narrow gaps, of up to 0.3 eV, and an optical one of 0.75 eV. A zero can also be false where the real crystal has a lower symmetry."}, "notes": ["The calculation keeps the crystal's symmetry, so it could miss a gap that needs orbitals or charges to order, or atoms to pair."], "caution": "The crystal's structure or ground state is in some doubt; see the notes after the results.", "structure": {"cell": {"a": 7.903, "b": 8.895, "c": 9.233, "alpha": 93.97, "beta": 94.82, "gamma": 113.5}, "sites": [["Nb", "1a", 0, 0, 0], ["Nb", "1a", 0.0322, 0.8972, 0.5028], ["Nb", "1a", 0.1424, 0.3089, 0.6033], ["Nb", "1a", 0.234, 0.7053, 0.7025], ["Nb", "1a", 0.3404, 0.1043, 0.8012], ["Nb", "1a", 0.4364, 0.5033, 0.895], ["Nb", "1a", 0.5451, 0.9084, 0.002], ["Nb", "1a", 0.5922, 0.3946, 0.5972], ["Nb", "1a", 0.6395, 0.3035, 0.1061], ["Nb", "1a", 0.7407, 0.7069, 0.2005], ["Nb", "1a", 0.84, 0.1035, 0.2998], ["Nb", "1a", 0.9358, 0.5041, 0.4033], ["S", "1a", 0.0061, 0.0543, 0.733], ["S", "1a", 0.0451, 0.9532, 0.2487], ["S", "1a", 0.1079, 0.4531, 0.8308], ["S", "1a", 0.1325, 0.3571, 0.3421], ["S", "1a", 0.2093, 0.8547, 0.9333], ["S", "1a", 0.2298, 0.7527, 0.443], ["S", "1a", 0.3051, 0.2537, 0.0304], ["S", "1a", 0.3254, 0.1427, 0.5353], ["S", "1a", 0.4135, 0.657, 0.1258], ["S", "1a", 0.431, 0.567, 0.6347], ["S", "1a", 0.5103, 0.0508, 0.2306], ["S", "1a", 0.5321, 0.9546, 0.7403], ["S", "1a", 0.6034, 0.453, 0.3316], ["S", "1a", 0.6414, 0.3543, 0.8482], ["S", "1a", 0.7054, 0.8526, 0.4263], ["S", "1a", 0.7324, 0.7477, 0.9322], ["S", "1a", 0.806, 0.2518, 0.5299], ["S", "1a", 0.8384, 0.1701, 0.0402], ["S", "1a", 0.8998, 0.6494, 0.6337], ["S", "1a", 0.934, 0.5557, 0.1444]], "relaxed_in": "r²SCAN", "starting_structure": "a calculated one from the Materials Project"}, "values": {"band_gap_eV": 0.0}, "ground_state": {"method": "r²SCAN", "program": "dft", "energy_above_hull_meV_per_atom": 0, "band_gap_eV": 0.0, "magnetic_order": "none"}, "notes_on_the_results": {"notes": ["The valence and conduction bands overlap, by at least 0.08 eV.", "The remaining notes are on the crystal's structure and ground state.", "The ground state's bands, in r²SCAN, touch or overlap only slightly, and that functional can close a real gap."]}, "run_times": {"this_property": ["HSE06 single point with band energies (32 atoms, 24 k-points, bands at 9 k-points): 8.6 min on 32 vCPUs (AMD EPYC).", "HSE06 single point (32 atoms, 24 k-points): 5.2 min on 32 vCPUs (AMD EPYC).", "Together these used 7.3 vCPU-hours."]}}